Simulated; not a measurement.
{"formula": "LiB(OH)4", "space_group": "Pbca", "property": "band gap", "method": {"name": "HSE06, without phonons or spin–orbit coupling, but for the values that name the coupling", "program": "dft"}, "values": {"band_gap_eV": 7.56, "gap_type": "direct", "valence_top_at": "Γ", "conduction_bottom_at": "Γ", "least_direct_gap_eV": 7.56, "band_gap_with_spin_orbit_eV": 7.56}, "structure": {"cell": {"a": 7.851, "b": 8.479, "c": 9.143}, "sites": [["Li", "8c", 0.1295, 0.1259, 0.1982], ["H", "8c", -0.0128, 0.6141, 0.7551], ["H", "8c", 0.0797, 0.2157, 0.9264], ["H", "8c", 0.1048, 0.5343, 0.0871], ["H", "8c", 0.139, 0.6077, 0.4658], ["B", "8c", 0.1716, 0.6622, 0.9076], ["O", "8c", 0.0667, 0.6921, 0.429], ["O", "8c", 0.0738, 0.5578, 0.8123], ["O", "8c", 0.162, 0.2079, 0.8455], ["O", "8c", 0.2085, 0.5797, 0.0458]], "relaxed_in": "r²SCAN", "starting_structure": "a measured one from the Crystallography Open Database"}, "ground_state": {"method": "r²SCAN", "program": "dft", "energy_above_hull_meV_per_atom": 0, "band_gap_eV": 6.24, "magnetic_order": "none"}, "notes_on_the_results": {"notes": ["Spin–orbit coupling doesn't change the gap in r²SCAN on this structure, and so is taken not to change HSE06's."], "on_the_method": {"known_error": "In our tests on 19 crystals other than halides to which it gave over 6 eV, HSE06 missed the measured gap, mostly an edge of absorption, by 0.65 eV on average, and was usually too narrow."}}, "run_times": {"this_property": ["HSE06 single point with band energies (80 atoms, 8 k-points, bands at 4 k-points): 28 s on 16 vCPUs (AMD EPYC).", "r²SCAN+SOC single point with band energies (80 atoms, 3×3×3 k-mesh, with a search for the band edges over many further k-points): 34 s on 16 vCPUs (AMD EPYC).", "Together these used 17 vCPU-minutes.", "Of these, the runs added for a study of the band edges with spin–orbit coupling (methods run: r²SCAN+SOC) used 9.1 vCPU-minutes.", "A calculation may also rest on runs that weren't added for it."]}}